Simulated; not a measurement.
{"title": "Selective deposition: binding and first reactions of toluidine [p-toluidine] on amorphous SiO₂ with 4.1 OH per nm²", "notation": "A star marks what is bound to the surface.", "series": [{"series": "Selective deposition: toluidine [p-toluidine] on each surface", "what_changes": "the surface"}, {"series": "Selective deposition: each inhibitor on amorphous SiO₂ with 4.1 OH per nm²", "what_changes": "the inhibitor"}], "method": {"slab": "The slab was cut from a glass that the learned potential PET-MAD-S 1.6 quenched from the melt, and that r²SCAN+rVV10 relaxed to zero stress. Its lower part is held, and the cut bonds there are capped with H or OH. That potential chose which silanols to condense, and annealed the top, and r²SCAN+rVV10 then chose among several forms. For this record DFT relaxed all but the 34 held atoms of the slab's 101 (Si₂₉H₁₂O₆₀), in a periodic cell of 12.05 by 12.04 Å at 91° (1.45 nm²) that is 32.5 Å high.", "dft": "Plane-wave PAW DFT, with a cutoff of 540 eV (around which the plane waves fade out), the Γ point alone, Gaussian smearing of 0.01 eV and a dipole correction. Each gas is one molecule in a box, at the same cutoff. Structures were converged on r²SCAN+rVV10's own forces, to 0.03 eV/Å unless a doubt says otherwise, by our optimiser, in which a learned potential only chooses the next point. Each energy is then a single point with a search for lower electronic states, magnetic ones included. The values in HSE06-D3(BJ), optB88-vdW, rev-vdW-DF2 and ωB97M-V are such single points on r²SCAN+rVV10's structures, and not those methods' own minima or saddles.", "search_for_poses": "Poses of the whole molecule were proposed by the learned potential PET-MAD-S 1.6.0 and another learned potential, from 240 starts and by brief heating. DFT relaxed 7 of the lowest. The bound state is the lowest that stayed whole, of those and of the reactions' own starts, and a lower one may exist.", "search_for_reactions": "The sorts of reaction were chosen by rule, from the molecule's groups and the face's sites. Each was searched with the potential PET-MAD (PET-MAD-S 1.6, learned from r²SCAN without spin), with D3(BJ) added, from many docked starts at a few sites of each kind and from the lowest poses, by climbing from half-made bonds and by driving them. A second search with a learned potential proposed further paths. DFT followed the likeliest paths of the likeliest sorts, going by their tops and by how firmly their products are held. A product is its own path's, and a lower one may lie at another site. A saddle has a negative curvature in DFT, and was followed down on both sides. No barrier was searched for between the gas, the bound state and a path's own start, unless its outcome or doubts say so. A lower path, or another reaction altogether, may exist.", "warnings": "The optimiser's points go through the program's interface for dynamics, which can warn of a trajectory's energy whenever the search jumps to an unrelated structure. A real change of electronic state at a given structure shows against its single point, and is then listed as a doubt.", "states": "All of these are r²SCAN+rVV10's, unless a key names another method. An atom's number is its place in the cell, and a bonded neighbour is any atom within about 1.3 times the sum of the covalent radii, which at a saddle can be a mere contact. Energies count from the surface before the step, with any arriving gas far away. An imaginary wavenumber is from DFT's curvature along a direction that the optimiser's model gave, so its size is a lower limit. A slab's gap and edges are those of the whole thin slab at its k-points, surface states and underside included, so they aren't the material's own. Where a molecule has no bound empty level, its LUMO is a state of its box. The dipole is the whole cell's, and is positive where its positive end is on top. Lists of vibrations hold the other atoms still, and so can give a smaller imaginary one. Positions are those of the molecule and the atoms that hold it, with the vacuum along +z."}, "known_errors": ["This method's transition states missed our check against measurements: r²SCAN+rVV10 put 18 of 19, mostly of small molecules on silicon and metals, lower against the gas than experiments do, and was off by 0.38 eV on average (76% of their mean size, or 3.7 decades in a rate at 250 °C), and rev-vdW-DF2 by 0.30 eV (59%). A second check judged r²SCAN+rVV10's mean errors by pass marks that we fixed beforehand. Its measurements are mostly of small molecules, and its desorptions mostly of weakly bound ones, near 200 K. The 55 free-energy barriers to desorption from metals were 22% off, mostly too high, which passes, but is no better than guessing one value for all (rev-vdW-DF2 was 30% off, mostly too low, and misses). Without Au and Ag r²SCAN+rVV10's error is 32%, which would miss. The 31 on bare oxides and graphite were 18% off, which passes (rev-vdW-DF2 was 29% off, and misses). The 20 prefactors of desorption were 1.5 decades off, mostly too high, which only just passes, but is no better than guessing one value for all. The 16 free-energy barriers to a first reaction on metals were 26% off, mostly too low, which misses (rev-vdW-DF2 was 26% off, mostly too low, and misses). The 14 free-energy barriers to a layer's decomposition on metals were 51% off, mostly too high, which misses, and is no better than guessing one value for all (rev-vdW-DF2 was 50% off, and misses). The worst was four times too high, in a perfect layer that left its fragments no free site, and 3 more layers gave no value. The 10 chances that a precursor reacts at a collision were 4.2 decades off, too high in 8, which misses, and is no better than guessing one value for all (rev-vdW-DF2 was 4.0 decades off, too high in 8, and misses). About half of those references are our estimates from the dose that saturates a face, whereas the calculation is for its best site. The 12 chances that H₂ or CH₄ reacts at a collision with a metal were 1.6 decades off, too high in 12, which passes (rev-vdW-DF2 was 1.0 decades off, too high in 10, and passes). The 43 full layers' densities were 27% off, which misses. On metals the outcome was right for 42 of 43 molecules that react on heating, and 18 of 27 that leave whole, which misses. Another 5 of its slowest cases hadn't ended. No rate was checked for a precursor of Mo, Ru or Hf, on a native oxide, or for any precursor on a layer.", "In r²SCAN+rVV10, 39 bound states moved by 0.02 eV on average (1% of the binding), and by 0.2 eV at most. The tops of 34 fastest reactions moved by 0.11 eV (11% of the barrier): four were lower by 0.1 to 0.5 eV, and three were higher, the worst by 0.8 and 1.2 eV. Once a slower reaction's top fell by 0.5 eV, which made it the fastest. Both searches share their potentials and their rules for sites, so they can miss the same path.", "Outside the rates, energies are electronic ones, extrapolated to no smearing, with no zero-point, thermal or entropy terms and no spin–orbit coupling. They hold for this slab and coverage, and the slab's size wasn't varied for this case.", "The face is one ideal slab, without steps, defects or impurities other than any that its description names, and it carries one such molecule in each cell.", "These are calculated steps on ideal slabs, and no forecast of whether or where a film grows, even where the methods agree. A rule that we built on such steps called 22 of 50 published cases of selective deposition rightly (44%), where always saying “no selectivity” gets 25.", "The SiO₂ slab isn't in its lowest form. The values here count from the slab as it was prepared, unless they say otherwise."], "doubts": ["This is one patch of 1.5 nm² of one glass, whose sites differ from each other and from other patches'. It has strained small rings, and hollows about 5 Å deep."], "binding": {"value": {"quantity": "adsorption energy, which is negative where it binds. With its sign turned it's the barrier to desorption, if none lies in the way of adsorption", "eV": {"r²SCAN+rVV10": -1.15, "HSE06-D3(BJ)": -1.28, "optB88-vdW": -1.37, "rev-vdW-DF2": -1.1, "ωB97M-V": -1.18}, "agreement": "The slab's 5 methods with dispersion agree on the sign, and span 0.27 eV, or 23% of r²SCAN+rVV10's value."}, "relaxed_poses_above_the_lowest_in_r²SCAN+rVV10_eV": "0.00, 0.00, 0.00, 0.10, 0.10, 0.16, 0.22. These are the relaxations' own energies, before any search for a lower magnetic state.", "held_by": "1 hydrogen bond between its N and the face's H", "shortest_distances_Å": {"its N to the face's H": 1.78}, "states": {"the surface alone": {"bonded_neighbours_Å": {"H93": "O92 0.96", "H101": "O100 0.96"}, "bader_charges_e": {"H93": 0.61, "H101": 0.62}, "gap_eV": {"r²SCAN+rVV10": 6.22, "HSE06-D3(BJ)": 7.34}, "band_edges_from_the_vacuum_eV": {"r²SCAN+rVV10": {"highest_filled": -8.15, "lowest_empty": -1.93}, "HSE06-D3(BJ)": {"highest_filled": -9.09, "lowest_empty": -1.75}}, "dipole_e_Å": -0.49}, "the free molecule": {"bonded_neighbours_Å": {"C105": "H114 1.09, C104 1.39, C106 1.40", "N107": "H115 1.01, H116 1.01, C106 1.39"}, "bader_charges_e": {"C105": -0.02, "N107": -1.15}, "homo_lumo_gap_eV": {"r²SCAN+rVV10": 4.11, "HSE06-D3(BJ)": 4.86}}, "the bound molecule": {"bonded_neighbours_Å": {"H93": "O92 0.99", "H101": "O100 0.97", "C105": "H114 1.09, C104 1.39, C106 1.40", "N107": "H116 1.01, H115 1.01, C106 1.42"}, "bader_charges_e": {"H93": 0.63, "H101": 0.62, "C105": -0.05, "N107": -1.12, "sum over the atoms from the gas": 0.1}, "gap_eV": {"r²SCAN+rVV10": 4.12, "HSE06-D3(BJ)": 4.8}, "dipole_e_Å": -0.45}}, "vibrations": {"method": "r²SCAN+rVV10, harmonic, with imaginary wavenumbers written as negative", "moving_atoms": "C7H10N", "zero_point_energy_less_the_reactants_eV": 0.07, "wavenumbers_per_cm": [3563, 3479, 3159, 3152, 3141, 3135, 3112, 3084, 3049, 3022, 1648, 1644, 1612, 1542, 1486, 1477, 1446, 1397, 1371, 1340, 1265, 1235, 1200, 1174, 1128, 1085, 1051, 1035, 1003, 976, 958, 943, 857, 844, 837, 786, 739, 718, 656, 510, 471, 434, 414, 358, 338, 303, 185, 155, 117, 85, 78, 59, 37, 26]}, "positions_Å": "O92 -0.88 0.94 15.84; H93 0.11 1.04 15.77; O100 -0.89 5.29 15.84; H101 -0.09 4.79 16.03; C102 3.75 6.64 16.27; C103 3.20 5.25 16.13; C104 2.16 4.80 16.95; C105 1.71 3.48 16.88; C106 2.32 2.58 16.01; N107 1.87 1.23 15.97; C108 3.34 3.02 15.18; C109 3.77 4.34 15.24; H110 4.08 7.03 15.31; H111 3.02 7.32 16.70; H112 4.63 6.65 16.93; H113 1.71 5.48 17.66; H114 0.91 3.14 17.54; H115 1.88 0.81 16.89; H116 2.46 0.67 15.36; H117 3.82 2.33 14.50; H118 4.57 4.67 14.59"}, "reactions": [{"sort": "condensation of its N–H with the face's O–H group", "equation": "OH* + toluidine → C₇H₈N* + H₂O", "reacting_bonds": {"where_the_path's_search_began": "in place of an OH bonded to one Si, with the molecule's hydrogen going straight to the OH", "bonds_to_form": ["H115–O92", "Si71–N107"], "bonds_to_break": ["N107–H115", "Si71–O92"]}, "outcome": "One saddle was found on the path. At the path's start the molecule had already made a five-fold adduct with the face. Driven back in DFT, that crossed a saddle at about +0.28 eV in r²SCAN+rVV10, which isn't clearly above the rest of the path.", "clusters": "A value “on a cluster” is the slab's in ωB97M-V, plus the named method's less ωB97M-V's on C7H13NO4Si, which is cut from each structure around the reacting atoms, with H on its 3 cut bonds. A gas is its own cluster. Those runs are the DFT code's, all-electron and scalar-relativistic, with the functionals in x2c-TZVPPall with added diffuse functions, and with no counterpoise correction. CCSD(T) is on restricted Hartree–Fock orbitals, with a frozen core and frozen natural orbitals, in x2c-TZVPPall, and MP2 adds the step to x2c-QZVPPall with diffuse functions, without extrapolating. Whatever the cluster leaves out, such as most of a molecule's binding by dispersion, stays the hybrid's. As a test of the cut, the change from r²SCAN+rVV10 to ωB97M-V in the barrier differs by 0.04 eV between cluster and slab, or 6% of that value.", "values": [{"quantity": "barrier, from the bound molecule to the highest saddle", "eV": {"r²SCAN+rVV10": 1.71, "HSE06-D3(BJ)": 1.77, "optB88-vdW": 1.77, "rev-vdW-DF2": 1.67, "ωB97M-V": 1.82}, "agreement": "The slab's 5 methods with dispersion span 0.15 eV, or 9% of r²SCAN+rVV10's value."}, {"quantity": "energy of the highest saddle, from the reactants apart", "eV": {"r²SCAN+rVV10": 0.57, "CCSD(T) on a cluster": 0.7, "HSE06-D3(BJ)": 0.49, "optB88-vdW": 0.4, "rev-vdW-DF2": 0.57, "ωB97M-V": 0.64}, "agreement": "The slab's 5 methods with dispersion agree on the sign, and span 0.24 eV, or 42% of r²SCAN+rVV10's value."}, {"quantity": "reaction energy with all the products on the surface, from the reactants apart", "eV": {"r²SCAN+rVV10": -0.48, "CCSD(T) on a cluster": -0.52, "HSE06-D3(BJ)": -0.61, "optB88-vdW": -0.65, "rev-vdW-DF2": -0.43, "ωB97M-V": -0.52}, "agreement": "The slab's 5 methods with dispersion agree on the sign, and span 0.22 eV, or 46% of r²SCAN+rVV10's value."}, {"quantity": "reaction energy with the by-product in the gas, from the reactants apart", "eV": {"r²SCAN+rVV10": 0.06, "CCSD(T) on a cluster": -0.04, "HSE06-D3(BJ)": -0.11, "optB88-vdW": -0.12, "rev-vdW-DF2": 0.05, "ωB97M-V": -0.03}, "agreement": "The slab's 5 methods with dispersion disagree on the sign, and span 0.18 eV, about a value near zero. CCSD(T) on a cluster has the opposite sign to r²SCAN+rVV10."}, {"quantity": "desorption energy of the by-product, which includes the surface's relaxation afterwards, with no barrier searched for", "eV": {"r²SCAN+rVV10": 0.53, "CCSD(T) on a cluster": 0.48, "HSE06-D3(BJ)": 0.5, "optB88-vdW": 0.53, "rev-vdW-DF2": 0.48, "ωB97M-V": 0.49}, "agreement": "The slab's 5 methods with dispersion agree on the sign, and span 0.05 eV, or 9% of r²SCAN+rVV10's value."}], "states": [{"state": "the path's start", "is": "a minimum", "energy_eV": -0.08, "lengths_Å": {"H115–O92": 2.33, "Si71–N107": 1.95, "N107–H115": 1.02, "Si71–O92": 1.76}, "bonded_neighbours_Å": {"Si71": "O78 1.66, O65 1.69, O66 1.70, O92 1.76, N107 1.95", "O92": "H93 0.96, Si71 1.76", "N107": "H115 1.02, H116 1.02, C106 1.46, Si71 1.95", "H115": "N107 1.02"}, "bader_charges_e": {"Si71": 3.32, "O92": -1.37, "N107": -1.27, "H115": 0.42, "sum over the atoms from the gas": 0.1}, "gap_eV": {"r²SCAN+rVV10": 4.83, "HSE06-D3(BJ)": 5.65}, "dipole_e_Å": 0.06}, {"state": "the saddle", "is": "a saddle", "energy_eV": 0.57, "lengths_Å": {"H115–O92": 1.28, "Si71–N107": 1.84, "N107–H115": 1.24, "Si71–O92": 2.08}, "angles_deg": {"N107–H115–O92": 134, "Si71–O92–H115": 71, "H115–N107–Si71": 81, "O92–Si71–N107": 72}, "imaginary_wavenumber_per_cm": 1114, "bonded_neighbours_Å": {"Si71": "O78 1.62, O66 1.65, O65 1.66, O92 2.08, N107 1.84", "O92": "H93 0.96, Si71 2.08", "N107": "H116 1.02, H115 1.24, C106 1.43, Si71 1.84", "H115": "N107 1.24"}, "bader_charges_e": {"Si71": 3.32, "O92": -1.27, "N107": -1.47, "H115": 0.56}, "gap_eV": {"r²SCAN+rVV10": 4.53, "HSE06-D3(BJ)": 5.34}, "dipole_e_Å": -0.18}, {"state": "the path's end", "is": "a minimum", "energy_eV": -0.48, "lengths_Å": {"H115–O92": 0.97, "Si71–N107": 1.72, "N107–H115": 2.35, "Si71–O92": 3.31}, "bonded_neighbours_Å": {"Si71": "O78 1.61, O65 1.62, O66 1.64, N107 1.72", "O92": "H93 0.97, H115 0.97", "N107": "H116 1.01, C106 1.41, Si71 1.72", "H115": "O92 0.97"}, "bader_charges_e": {"Si71": 3.33, "O92": -1.17, "N107": -1.57, "H115": 0.59}, "gap_eV": {"r²SCAN+rVV10": 4.08, "HSE06-D3(BJ)": 4.76}, "dipole_e_Å": -0.41}, {"state": "the surface after the step", "is": "a minimum", "lengths_Å": {"Si71–N107": 1.71}, "bonded_neighbours_Å": {"Si71": "O78 1.61, O65 1.62, O66 1.65, N107 1.71", "N107": "H116 1.01, C106 1.40, Si71 1.71"}, "bader_charges_e": {"Si71": 3.33, "N107": -1.59}, "gap_eV": {"r²SCAN+rVV10": 3.9, "HSE06-D3(BJ)": 4.57}, "band_edges_from_the_vacuum_eV": {"r²SCAN+rVV10": {"highest_filled": -5.74, "lowest_empty": -1.84}, "HSE06-D3(BJ)": {"highest_filled": -6.19, "lowest_empty": -1.61}}, "dipole_e_Å": -0.45}, {"state": "the leaving gas", "is": "a molecule of H₂O", "lengths_Å": {"H115–O92": 0.96}, "bonded_neighbours_Å": {"O92": "H93 0.96, H115 0.96", "H115": "O92 0.96"}, "bader_charges_e": {"O92": -1.14, "H115": 0.57}, "homo_lumo_gap_eV": {"r²SCAN+rVV10": 7.22, "HSE06-D3(BJ)": 7.97}}], "vibrations_at_its_top": {"method": "r²SCAN+rVV10, harmonic, with imaginary wavenumbers written as negative", "moving_atoms": "C7H11NOSi", "zero_point_energy_less_the_reactants_eV": -0.03, "wavenumbers_per_cm": [3787, 3442, 3226, 3175, 3164, 3155, 3135, 3117, 3085, 3021, 1834, 1646, 1630, 1566, 1544, 1491, 1474, 1448, 1403, 1382, 1345, 1281, 1252, 1237, 1203, 1135, 1094, 1054, 1041, 1006, 987, 955, 902, 871, 846, 838, 819, 799, 743, 721, 704, 672, 653, 630, 584, 554, 523, 471, 426, 393, 369, 325, 297, 263, 235, 144, 120, 99, 95, 79, 48, 31, -1113]}, "positions_Å": {"the saddle": "O65 10.66 1.63 13.47; O66 10.70 -0.89 13.89; Si71 10.12 0.49 14.56; O78 8.57 0.97 14.67; O92 9.65 -0.80 16.12; H93 10.11 -1.64 15.99; C102 16.06 3.61 16.46; C103 14.72 2.96 16.40; C104 14.53 1.79 15.66; C105 13.28 1.19 15.56; C106 12.19 1.74 16.22; N107 10.89 1.16 16.10; C108 12.37 2.88 17.01; C109 13.62 3.48 17.09; H110 16.82 2.92 16.81; H111 16.37 3.94 15.46; H112 16.06 4.48 17.11; H113 15.37 1.36 15.14; H114 13.16 0.29 14.98; H115 10.48 0.08 16.54; H116 10.19 1.81 16.47; H117 11.53 3.28 17.57; H118 13.74 4.37 17.70", "the surface after the step": "O65 10.70 1.81 13.42; O66 10.63 -0.79 13.96; Si71 10.26 0.71 14.51; O78 8.67 0.85 14.74; C102 15.97 3.87 16.50; C103 14.66 3.13 16.41; C104 14.52 2.04 15.56; C105 13.32 1.35 15.46; C106 12.20 1.75 16.20; N107 10.97 1.10 16.02; C108 12.35 2.81 17.09; C109 13.56 3.48 17.19; H110 16.78 3.20 16.81; H111 16.26 4.27 15.52; H112 15.92 4.70 17.20; H113 15.37 1.71 14.97; H114 13.24 0.48 14.82; H116 10.30 1.32 16.75; H117 11.51 3.11 17.71; H118 13.65 4.30 17.90"}}, {"sort": "scission of its N–H bond", "equation": "toluidine → C₇H₈N* + H*, by N–H scission, opening one of the face's Si–O bonds", "reacting_bonds": {"where_the_path's_search_began": "with the molecule's H brought to an O atom bonded to two Si, and its N to a Si atom bonded to four O, across the bond between those", "bonds_to_form": ["H116–O80", "N107–Si75"], "bonds_to_break": ["N107–H116", "O80–Si75"]}, "outcome": "One saddle was found on the path.", "values": [{"quantity": "barrier, from the bound molecule to the highest saddle", "eV": {"r²SCAN+rVV10": 1.46, "HSE06-D3(BJ)": 1.56, "optB88-vdW": 1.52, "rev-vdW-DF2": 1.41, "ωB97M-V": 1.53}, "agreement": "The slab's 5 methods with dispersion span 0.15 eV, or 10% of r²SCAN+rVV10's value."}, {"quantity": "energy of the highest saddle, from the reactants apart", "eV": {"r²SCAN+rVV10": 0.31, "HSE06-D3(BJ)": 0.28, "optB88-vdW": 0.15, "rev-vdW-DF2": 0.31, "ωB97M-V": 0.34}, "agreement": "The slab's 5 methods with dispersion agree on the sign, and span 0.19 eV, or 61% of r²SCAN+rVV10's value."}, {"quantity": "reaction energy with all the products on the surface, from the reactants apart", "eV": {"r²SCAN+rVV10": -0.32, "HSE06-D3(BJ)": -0.37, "optB88-vdW": -0.47, "rev-vdW-DF2": -0.28, "ωB97M-V": -0.34}, "agreement": "The slab's 5 methods with dispersion agree on the sign, and span 0.19 eV, or 59% of r²SCAN+rVV10's value."}], "states": [{"state": "the saddle", "is": "a saddle", "energy_eV": 0.31, "lengths_Å": {"H116–O80": 1.22, "N107–Si75": 1.84, "N107–H116": 1.25, "O80–Si75": 2.24}, "angles_deg": {"N107–H116–O80": 138, "Si75–O80–H116": 69, "H116–N107–Si75": 85, "O80–Si75–N107": 68}, "imaginary_wavenumber_per_cm": 901, "bonded_neighbours_Å": {"Si75": "O64 1.63, O89 1.64, O73 1.64, O80 2.24, N107 1.84", "O80": "H116 1.22, Si79 1.60, Si75 2.24", "N107": "H115 1.02, H116 1.25, C106 1.44, Si75 1.84", "H116": "O80 1.22, N107 1.25"}, "bader_charges_e": {"Si75": 3.31, "O80": -1.54, "N107": -1.46, "H116": 0.59, "sum over the atoms from the gas": -0.01}, "gap_eV": {"r²SCAN+rVV10": 4.79, "HSE06-D3(BJ)": 5.47}, "dipole_e_Å": -0.02}, {"state": "the path's end", "is": "a minimum", "energy_eV": -0.32, "lengths_Å": {"H116–O80": 0.99, "N107–Si75": 1.73, "N107–H116": 1.65, "O80–Si75": 3.45}, "bonded_neighbours_Å": {"Si75": "O73 1.61, O64 1.63, O89 1.64, N107 1.73", "O80": "H116 0.99, Si79 1.59", "N107": "H115 1.01, C106 1.45, Si75 1.73", "H116": "O80 0.99"}, "bader_charges_e": {"Si75": 3.32, "O80": -1.52, "N107": -1.53, "H116": 0.65, "sum over the atoms from the gas": -0.07}, "gap_eV": {"r²SCAN+rVV10": 4.27, "HSE06-D3(BJ)": 4.94}, "dipole_e_Å": -0.46}]}], "rates": {"about": "Rates are by transition-state theory, from each named method's energies on r²SCAN+rVV10's structures, with a value for each temperature. The spread is the range of the methods' logarithms. rev-vdW-DF2 and optB88-vdW are close kin, so their agreement shows little. Gases are ideal, with their translation, rigid rotation, symmetry number and spin. Calculated vibrations are r²SCAN+rVV10's harmonic ones, of the whole molecule and of the surface's light atoms that it engages. A small imaginary one counts as real, and any under 50 cm⁻¹ is raised to that. Estimated vibrations come from a rule of ours, which turns a gas's rigid motions into soft vibrations and is fitted to calculated ones, so their prefactors are only typical ones. On 919 calculated states, most of them outside that fit, it misses the free energy's thermal part by 12% on average (about 13-fold in a rate at 280 °C), and by far more with bulky ligands, so it's shifted to match a like calculated state where there is one. Every site is taken to cover 0.2 nm², to match the calculated one, to ignore its neighbours and to trap each molecule that strikes it while it's empty. Desorption follows from that by detailed balance. “At once” marks a constant over kT/h, about 10¹³ s⁻¹, where this theory fails and no spread is given. A reaction's rate is how fast an unreacted site is converted for good, if that were its only reaction. A product can fall back until its by-product leaves, or until a further step uses it up, which is assumed to take a second. Only the time that a site spends unreacted is counted, so a rate can exceed that step's. The rate includes the wait for a molecule, so it can't exceed the collisions, and methods that all reach that limit may still differ on the barrier. Tunnelling, other conformers and a weakly bound molecule's free gliding are left out, so the spread isn't the whole error. These are single steps on an ideal face, and not rates of growth.", "celsius": [150, 250, 350, 450], "gas_pressure_Pa": 10, "log10_collisions_with_a_site_per_second": [4.4, 4.3, 4.3, 4.3], "the_whole_molecule": {"vibrations": "calculated", "entropy_of_adsorption_J_per_mol_K_at_250_C_and_1_bar": -200, "desorption": {"log10_prefactor_per_second_at_250_C": 18.6, "arrhenius_activation_energy_eV_at_250_C": {"r²SCAN+rVV10": 1.04, "rev-vdW-DF2": 1.0, "optB88-vdW": 1.27, "HSE06-D3(BJ)": 1.18, "ωB97M-V": 1.08}, "log10_rate_constant_per_second": {"r²SCAN+rVV10": [6.1, 8.5, 10.1, 11.3], "rev-vdW-DF2": [6.7, 9.0, 10.5, 11.6], "optB88-vdW": [3.4, 6.3, 8.3, 9.7], "HSE06-D3(BJ)": [4.5, 7.2, 9.0, 10.3], "ωB97M-V": [5.7, 8.2, 9.8, 11.0], "spread": [3.3, 2.7, 2.2, 1.9]}}, "log10_share_of_sites_taken_if_it_did_not_react": {"r²SCAN+rVV10": [-1.7, -4.2, -5.8, -7.0], "rev-vdW-DF2": [-2.3, -4.6, -6.2, -7.3], "optB88-vdW": [0.0, -2.0, -4.0, -5.4], "HSE06-D3(BJ)": [-0.4, -2.9, -4.7, -6.0], "ωB97M-V": [-1.3, -3.8, -5.5, -6.7], "spread": [2.3, 2.6, 2.2, 1.9]}}, "reactions": [{"equation": "OH* + toluidine → C₇H₈N* + H₂O", "vibrations": "calculated", "over_its_transition_state_from_the_bound_molecule": {"log10_prefactor_per_second_at_250_C": 12.2, "arrhenius_activation_energy_eV_at_250_C": {"r²SCAN+rVV10": 1.62, "rev-vdW-DF2": 1.57, "optB88-vdW": 1.68, "HSE06-D3(BJ)": 1.67, "ωB97M-V": 1.72}, "log10_rate_constant_per_second": {"r²SCAN+rVV10": [-7.1, -3.4, -0.9, 0.9], "rev-vdW-DF2": [-6.6, -3.0, -0.6, 1.2], "optB88-vdW": [-7.8, -4.0, -1.4, 0.5], "HSE06-D3(BJ)": [-7.8, -4.0, -1.4, 0.5], "ωB97M-V": [-8.4, -4.4, -1.8, 0.2], "spread": [1.8, 1.4, 1.2, 1.0]}}, "log10_reverse_rate_constant_per_second": {"r²SCAN+rVV10": [0.0, 2.2, 3.6, 4.7], "rev-vdW-DF2": [0.5, 2.6, 4.0, 5.0], "optB88-vdW": [-0.1, 2.1, 3.6, 4.6], "HSE06-D3(BJ)": [-0.7, 1.6, 3.2, 4.3], "ωB97M-V": [-1.4, 1.1, 2.7, 3.9], "spread": [1.9, 1.5, 1.3, 1.1]}, "desorption_of_its_by_product": {"log10_prefactor_per_second_at_250_C": 15.6, "arrhenius_activation_energy_eV_at_250_C": {"r²SCAN+rVV10": 0.43, "rev-vdW-DF2": 0.38, "optB88-vdW": 0.43, "HSE06-D3(BJ)": 0.39, "ωB97M-V": 0.39}, "log10_rate_constant_per_second": {"r²SCAN+rVV10": [10.5, 11.5, 12.1, 12.6], "rev-vdW-DF2": [11.1, 12.0, 12.6, 13.0], "optB88-vdW": [10.5, 11.5, 12.2, 12.6], "HSE06-D3(BJ)": [10.9, 11.8, 12.4, 12.9], "ωB97M-V": [11.0, 11.9, 12.5, 12.9], "spread": [0.6, 0.5, 0.5, 0.4]}}, "log10_chance_that_a_colliding_molecule_reacts_before_it_leaves": {"r²SCAN+rVV10": [-13.2, -11.9, -11.0, -10.4], "rev-vdW-DF2": [-13.2, -12.0, -11.0, -10.4], "optB88-vdW": [-11.3, -10.3, -9.7, -9.2], "HSE06-D3(BJ)": [-12.3, -11.2, -10.4, -9.8], "ωB97M-V": [-14.0, -12.6, -11.6, -10.8], "spread": [2.7, 2.3, 1.9, 1.6]}, "log10_rate_per_site_per_second_if_it_were_the_only_reaction": {"r²SCAN+rVV10": [-8.8, -7.6, -6.7, -6.1], "rev-vdW-DF2": [-8.9, -7.6, -6.7, -6.1], "optB88-vdW": [-7.9, -6.0, -5.4, -4.9], "HSE06-D3(BJ)": [-8.1, -6.8, -6.1, -5.5], "ωB97M-V": [-9.7, -8.2, -7.3, -6.6], "spread": [1.8, 2.2, 1.9, 1.7]}}, {"equation": "toluidine → C₇H₈N* + H*, by N–H scission, opening one of the face's Si–O bonds", "note": "By r²SCAN+rVV10 at 150 °C its product mostly falls back, so its rate rests on the assumed further step, and would be higher if that is quicker.", "vibrations": "calculated and estimated", "over_its_transition_state_from_the_bound_molecule": {"log10_prefactor_per_second_at_250_C": 12.2, "log10_rate_constant_per_second": {"r²SCAN+rVV10": [-4.1, -1.0, 1.1, 2.7], "rev-vdW-DF2": [-3.5, -0.5, 1.5, 3.0], "optB88-vdW": [-4.8, -1.6, 0.6, 2.2], "HSE06-D3(BJ)": [-5.3, -1.9, 0.3, 2.0], "ωB97M-V": [-4.8, -1.6, 0.6, 2.2], "spread": [1.8, 1.4, 1.2, 1.0]}}, "log10_rate_per_site_per_second_if_it_were_the_only_reaction": {"r²SCAN+rVV10": [-11.5, -12.2, -12.7, -13.0], "rev-vdW-DF2": [-11.9, -12.5, -13.0, -13.3], "optB88-vdW": [-10.6, -10.8, -11.5, -12.0], "HSE06-D3(BJ)": [-11.1, -11.7, -12.3, -12.7], "ωB97M-V": [-11.2, -12.0, -12.5, -12.9], "spread": [1.3, 1.7, 1.5, 1.3]}}]}, "run_times": ["placing of the adsorbate's starts, by geometry alone: 4 s on 4 vCPUs (AMD EPYC).", "relaxations with a learned potential, and not DFT, 2 runs (118 atoms): 1 to 67 s each on one shared H100.", "anneals by molecular dynamics, and relaxations with a learned potential, and not DFT, 3 runs (115 to 118 atoms): 15 to 51 s each on one shared H100.", "search for poses with the learned potential PET-MAD-S 1.6.0 and D3 (118 atoms): 1,154 s on 16 vCPUs (Intel Xeon).", "r²SCAN+rVV10 relaxation, with the learned potential PET-MAD choosing the steps, 14 runs (101 to 118 atoms): 36 to 140 s each on 16 vCPUs (AMD EPYC, Intel Xeon).", "r²SCAN+rVV10 single point, with a search for lower electronic states, 14 runs (101 to 118 atoms): 47 to 365 s each on 16 vCPUs (AMD EPYC, Intel Xeon).", "r²SCAN+rVV10 relaxation of a molecule in the DFT code, with the learned potential PET-MAD choosing the steps, 2 runs (3 to 17 atoms): 19 to 24 s each on 8 vCPUs (AMD EPYC, Intel Xeon).", "r²SCAN+rVV10 single point of a molecule in the DFT code, with a search for lower electronic states, 2 runs (3 to 17 atoms): 44 to 60 s each on 8 vCPUs (AMD EPYC, Intel Xeon).", "search for the step's paths with the learned potential PET-MAD and D3(BJ), 2 runs (118 atoms): 3,584 to 6,695 s each on 16 vCPUs (AMD EPYC, Intel Xeon).", "first guesses at the step's saddles with the learned potential PET-MAD and D3(BJ), 2 runs (118 atoms): 325 to 352 s each on 16 vCPUs (Intel Xeon).", "searches for saddles and their ends with a learned potential, and not DFT, 6 runs (118 atoms): 33 to 367 s each on one shared H100.", "turning groups about their bonds, with no energies, 2 runs: 3 s each on 4 vCPUs (AMD EPYC).", "checks of the proposed structures with the learned potential PET-MAD and D3(BJ), 2 runs (118 atoms): 1,417 to 1,654 s each on 8 vCPUs (AMD EPYC).", "r²SCAN+rVV10 search for saddles and their ends in the DFT code, with the learned potential PET-MAD choosing the steps, 2 runs (118 atoms): 744 to 1,967 s each on 32 vCPUs (AMD EPYC).", "rev-vdW-DF2 single point of a molecule in the DFT code, with a search for lower electronic states, 2 runs (3 to 17 atoms): 13 to 29 s each on 8 vCPUs (AMD EPYC).", "optB88-vdW single point of a molecule in the DFT code, with a search for lower electronic states, 2 runs (3 to 17 atoms): 11 to 26 s each on 8 vCPUs (AMD EPYC).", "HSE06-D3(BJ) single point of a molecule in the DFT code, with a search for lower electronic states, 2 runs (3 to 17 atoms): 12 to 71 s each on 8 vCPUs (AMD EPYC, Intel Xeon).", "ωB97M-V single point of a molecule in the DFT code, with a search for lower electronic states, 2 runs (3 to 17 atoms): 39 to 105 s each on 8 vCPUs (AMD EPYC).", "rev-vdW-DF2 single point, with a search for lower electronic states, 2 runs (101 to 118 atoms): 30 to 71 s each on 16 vCPUs (AMD EPYC, Intel Xeon).", "optB88-vdW single point, with a search for lower electronic states, 2 runs (101 to 118 atoms): 29 to 264 s each on 16 vCPUs (AMD EPYC, Intel Xeon).", "HSE06-D3(BJ) single point, with a search for lower electronic states (101 atoms): 13 s on one H200.", "ωB97M-V single point, with a search for lower electronic states (101 atoms): 31 s on one H200.", "rev-vdW-DF2 single points on 3 structures in the DFT code, with a search for lower electronic states (118 atoms): 206 s on 16 vCPUs (Intel Xeon).", "optB88-vdW single points on 3 structures in the DFT code, with a search for lower electronic states (118 atoms): 146 s on 16 vCPUs (AMD EPYC).", "HSE06-D3(BJ) single points on 3 structures in the DFT code, with a search for lower electronic states (118 atoms): 552 s on 16 vCPUs (AMD EPYC).", "ωB97M-V single points on 3 structures in the DFT code, with a search for lower electronic states (118 atoms): 1,428 s on 16 vCPUs (AMD EPYC).", "rev-vdW-DF2 single points on 4 structures in the DFT code, with a search for lower electronic states (118 atoms): 305 s on 16 vCPUs (AMD EPYC).", "optB88-vdW single points on 4 structures in the DFT code, with a search for lower electronic states (118 atoms): 209 s on 16 vCPUs (Intel Xeon).", "HSE06-D3(BJ) single points on 4 structures in the DFT code, with a search for lower electronic states (118 atoms): 1,049 s on 16 vCPUs (Intel Xeon).", "ωB97M-V single points on 4 structures in the DFT code, with a search for lower electronic states (118 atoms): 2,683 s on 16 vCPUs (AMD EPYC).", "r²SCAN+rVV10 force constants by finite differences in the DFT code, 11 runs (101 to 118 atoms): 108 to 2,051 s each on 16 vCPUs (AMD EPYC, Intel Xeon).", "r²SCAN+rVV10 force constants by finite differences in the DFT code, 2 runs (3 to 17 atoms): 42 to 420 s each on 8 vCPUs (AMD EPYC).", "HSE06-D3(BJ) single point, with a search for lower electronic states (118 atoms): 319 s on 16 vCPUs (Intel Xeon).", "ωB97M-V single point, with a search for lower electronic states (118 atoms): 561 s on 16 vCPUs (AMD EPYC).", "single points of a molecule or a capped cluster in HSE06-D3(BJ), ωB97M-V, r²SCAN+rVV10, in a triple-zeta basis, in the DFT code, 7 runs (3 to 26 atoms): 4 to 25 s each on 8 vCPUs (AMD EPYC).", "CCSD(T) of a molecule or a capped cluster in a triple-zeta basis, with MP2 in a quadruple-zeta one, in the DFT code, 2 runs (3 to 9 atoms): 4 to 21 s each on 8 vCPUs (AMD EPYC).", "CCSD(T) of a molecule or a capped cluster in a triple-zeta basis, with MP2 in a quadruple-zeta one, in the DFT code (17 atoms): 64 s on 16 vCPUs (AMD EPYC).", "CCSD(T) of a molecule or a capped cluster in a triple-zeta basis, with MP2 in a quadruple-zeta one, in the DFT code, 4 runs (23 to 26 atoms): 89 to 292 s each on 32 vCPUs (AMD EPYC, Intel Xeon).", "r²SCAN+rVV10 search for saddles and their ends in the DFT code, with the learned potential PET-MAD choosing the steps (118 atoms): 667 s on 16 vCPUs (AMD EPYC)."]}